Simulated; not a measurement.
{"series": "Trapped holes in amorphous In–Ga–Zn oxide (In:Ga:Zn = 3:2:1)", "what_changes": "the site", "about": "These values are gathered from the members' own records, and the series may have further members that aren't given here. A pair of members is compared in the methods that have both. The methods disagree on it if two put it in opposite orders, each by more than any stated margin, and it's otherwise too close to tell if one is within that margin. Signs are counted likewise. A percentage is null where the mean size is within the margin. Agreement between methods doesn't show that they're right.", "quantities": [{"quantity": "the level (+2/0) from the conduction edge, in eV", "methods_and_checks": ["Plane-wave PAW DFT in our DFT code, in periodic amorphous cells of about 72 metal atoms that a learned potential quenched and r²SCAN relaxed. r²SCAN found the structures, and the hybrids are single points there. DD-PBE0 has 1/ε∞ of exact exchange, and HISS is a double range-separated hybrid. Each site is an O that was chosen for having the largest share of its cell's highest filled level in r²SCAN. \"HSE06, relaxed\" is no single point, but has each structure converged again in HSE06. At each charge DFT relaxed starting structures about the site. Where a first round of those gave a form of the wanted sort, with an even number of electrons, a learned potential proposed more. The lowest form of that sort was taken, which needn't be the lowest in the cell. Where hops were searched, it then settled, step by step, into any lower minimum that it reaches with its charge kept, either over less than 0.2 eV or, if that minimum is no hop away, by a way no higher than its lowest hop. The film wasn't annealed about it. No atom comes or goes, and charge 0 is the perfect film. At +2 two O are bonded, as a peroxide. The first starts lay within about 3.5 Å of the chosen O, and were followed wherever they relaxed to. At +1 one hole is trapped, within 4.2 Å of the chosen O, and may lie on other atoms. A single hole counts as trapped if two atoms have at least 0.45 of its spin in r²SCAN, by Hirshfeld's moments. r²SCAN tends to spread a hole, and to distort the film too little about it. It may find none where a hybrid would, and the hybrids' single points may bind one too weakly. That, or a missed form, would make the correlation energy U too low. So a hole was also relaxed in HSE06 directly, with the metals pushed back from one O near the defect, and the spin set there. It began from r²SCAN's lowest minimum, or from the form with no hole, and r²SCAN's starts may include its result. In \"HSE06, relaxed\", levels and comparisons between sites take the lower of the two forms, unless that hole went over 4.2 Å away. Where it's over 0.1 eV the lower, those comparisons leave out the other methods' values that involve this charge, as a film's means always do. They leave out those values in every method where HSE06's hole didn't stay at the defect, and r²SCAN's lies over 0.2 eV above one that spread or went elsewhere. A formation energy has the Fermi level at the same method's conduction edge and has Kumagai and Oba's correction for a charge's images. A level (q/q′) is the Fermi level at which those charges' lowest forms tie. Unless they say otherwise, levels are counted from the same method's conduction edge in the perfect cell, with its atoms at rest, so a positive one is in the band. The valence edge is that cell's highest filled level, and a level under it means that the holes would rather be in the band. Two charges' forms may lie at different places, and what is calculated from both then includes the energy of that move. A site that has no such form, as one that traps nothing, has no value. At 30 sites of ten such defects in three compositions, r²SCAN's search was repeated with up to twice the starts and other random shakes. Of their 55 forms, 51 kept their energy within 0.05 eV. The other four differed by 0.3 to 0.5 eV (20 to 35% of r²SCAN's mean gap), two each way, so a search can miss a lower form. In cells four times as large, relaxed again in r²SCAN at the lower cutoff and with no new search, 55 formation energies moved by 0.13 eV, and 39 levels by 0.12 (root mean squares; both about 9% of that gap). Those of charged added O, of two holes and of two trapped electrons moved by up to 0.5. One lone hole spread further there. At the same structures, 16 r²SCAN levels differed in VASP by 0.04 eV, and 47 formation energies by 0.08 (root mean squares; 3 and 6% of that gap). From each method's conduction edge, 27 two-electron levels of added O, and of N, F or Cl in an O's place, lay on average 0.60 eV higher in r²SCAN than in the RPA with G₀W₀'s edge, and 0.42 higher in HSE06 (20 and 14% of G₀W₀'s gap). DD-PBE0's and HISS's differed from the RPA's by 2 and 4% of it (root mean squares). No energy or level of this defect in an amorphous film was compared with a measurement, so those and their trends with composition are unchecked. We found no sound measured energy of a peroxide of In, Ga or Zn. In crystals, the enthalpies of making Li₂O₂, SrO₂ and BaO₂ from their metals' oxides and O₂ were compared with measured ones, at 298 K and with r²SCAN's harmonic modes. HSE06's were too high by 0.29 eV for each added O (a root mean square; 49% of their size), which misses our bar of 0.2 eV, DD-PBE0's by 49%, HISS's by 41% and r²SCAN's by 27%. HSE06's changes between metals were off by 17% of the measured changes, within our bar of 50%. In crystalline β-Ga₂O₃ a spin resonance is put down to a hole that traps itself on one O, though that is disputed. r²SCAN's search found none there, which is a miss. HSE06's direct relaxation was added after that, and so doesn't count, but traps one, with its level 0.14 eV (3% of the gap) over the valence edge. HSE06's gap of amorphous InGaZnO₄ is 21% under measured ones, and DD-PBE0's and HISS's are 8 to 9% over."], "members": [{"member": "cell 1, site 152", "r²SCAN": -1.53, "HSE06": -1.71, "DD-PBE0": -2.09, "HISS": -2.17, "HSE06, relaxed": -1.76}, {"member": "cell 2, site 103", "r²SCAN": -1.49, "HSE06": -1.68, "DD-PBE0": -2.07, "HISS": -2.23}, {"member": "cell 3, site 91", "r²SCAN": -1.27, "HSE06": -1.39, "DD-PBE0": -1.76, "HISS": -1.81, "HSE06, relaxed": -1.43}, {"member": "cell 4, site 91", "r²SCAN": -1.19, "HSE06": -1.37, "DD-PBE0": -1.74, "HISS": -1.85, "HSE06, relaxed": -1.42}, {"member": "cell 5, site 101", "r²SCAN": -1.54, "HSE06": -1.77, "DD-PBE0": -2.16, "HISS": -2.38, "HSE06, relaxed": -1.79}, {"member": "cell 6, site 92", "r²SCAN": -1.2, "HSE06": -1.39, "DD-PBE0": -1.77, "HISS": -1.9, "HSE06, relaxed": -1.43}, {"member": "cell 7, site 170", "r²SCAN": -1.36, "HSE06": -1.51, "DD-PBE0": -1.89, "HISS": -1.99, "HSE06, relaxed": -1.54}, {"member": "cell 8, site 83", "r²SCAN": -1.47, "HSE06": -1.66, "DD-PBE0": -2.04, "HISS": -2.14, "HSE06, relaxed": -1.69}], "agreement": {"margin": 0.05, "all methods": {"on_each_member's_sign": {"agree": 8, "disagree": 0}, "on_each_pair's_order": {"agree": 20, "disagree": 1, "too_close_to_tell": 7}}, "HSE06 against r²SCAN": {"on_each_member's_sign": {"agree": 8, "disagree": 0}, "on_each_pair's_order": {"agree": 20, "disagree": 0, "too_close_to_tell": 8}, "mean_difference": -0.179, "mean_absolute_difference_as_percent_of_the_mean_size": 12.9, "mean_absolute_difference_in_changes_between_members_as_percent_of_their_mean_size": 20.7}, "DD-PBE0 against r²SCAN": {"on_each_member's_sign": {"agree": 8, "disagree": 0}, "on_each_pair's_order": {"agree": 20, "disagree": 0, "too_close_to_tell": 8}, "mean_difference": -0.559, "mean_absolute_difference_as_percent_of_the_mean_size": 40.5, "mean_absolute_difference_in_changes_between_members_as_percent_of_their_mean_size": 25.3}, "HISS against r²SCAN": {"on_each_member's_sign": {"agree": 8, "disagree": 0}, "on_each_pair's_order": {"agree": 20, "disagree": 1, "too_close_to_tell": 7}, "mean_difference": -0.677, "mean_absolute_difference_as_percent_of_the_mean_size": 49.0, "mean_absolute_difference_in_changes_between_members_as_percent_of_their_mean_size": 58.3}, "HSE06, relaxed against r²SCAN": {"on_each_member's_sign": {"agree": 7, "disagree": 0}, "on_each_pair's_order": {"agree": 17, "disagree": 0, "too_close_to_tell": 4}, "mean_difference": -0.214, "mean_absolute_difference_as_percent_of_the_mean_size": 15.7, "mean_absolute_difference_in_changes_between_members_as_percent_of_their_mean_size": 19.9}}}, {"quantity": "the level (+2/+1) from the conduction edge, in eV", "methods_and_checks": ["Plane-wave PAW DFT in our DFT code, in periodic amorphous cells of about 72 metal atoms that a learned potential quenched and r²SCAN relaxed. r²SCAN found the structures, and the hybrids are single points there. DD-PBE0 has 1/ε∞ of exact exchange, and HISS is a double range-separated hybrid. Each site is an O that was chosen for having the largest share of its cell's highest filled level in r²SCAN. \"HSE06, relaxed\" is no single point, but has each structure converged again in HSE06. At each charge DFT relaxed starting structures about the site. Where a first round of those gave a form of the wanted sort, with an even number of electrons, a learned potential proposed more. The lowest form of that sort was taken, which needn't be the lowest in the cell. Where hops were searched, it then settled, step by step, into any lower minimum that it reaches with its charge kept, either over less than 0.2 eV or, if that minimum is no hop away, by a way no higher than its lowest hop. The film wasn't annealed about it. No atom comes or goes, and charge 0 is the perfect film. At +2 two O are bonded, as a peroxide. The first starts lay within about 3.5 Å of the chosen O, and were followed wherever they relaxed to. At +1 one hole is trapped, within 4.2 Å of the chosen O, and may lie on other atoms. A single hole counts as trapped if two atoms have at least 0.45 of its spin in r²SCAN, by Hirshfeld's moments. r²SCAN tends to spread a hole, and to distort the film too little about it. It may find none where a hybrid would, and the hybrids' single points may bind one too weakly. That, or a missed form, would make the correlation energy U too low. So a hole was also relaxed in HSE06 directly, with the metals pushed back from one O near the defect, and the spin set there. It began from r²SCAN's lowest minimum, or from the form with no hole, and r²SCAN's starts may include its result. In \"HSE06, relaxed\", levels and comparisons between sites take the lower of the two forms, unless that hole went over 4.2 Å away. Where it's over 0.1 eV the lower, those comparisons leave out the other methods' values that involve this charge, as a film's means always do. They leave out those values in every method where HSE06's hole didn't stay at the defect, and r²SCAN's lies over 0.2 eV above one that spread or went elsewhere. A formation energy has the Fermi level at the same method's conduction edge and has Kumagai and Oba's correction for a charge's images. A level (q/q′) is the Fermi level at which those charges' lowest forms tie. Unless they say otherwise, levels are counted from the same method's conduction edge in the perfect cell, with its atoms at rest, so a positive one is in the band. The valence edge is that cell's highest filled level, and a level under it means that the holes would rather be in the band. Two charges' forms may lie at different places, and what is calculated from both then includes the energy of that move. A site that has no such form, as one that traps nothing, has no value. At 30 sites of ten such defects in three compositions, r²SCAN's search was repeated with up to twice the starts and other random shakes. Of their 55 forms, 51 kept their energy within 0.05 eV. The other four differed by 0.3 to 0.5 eV (20 to 35% of r²SCAN's mean gap), two each way, so a search can miss a lower form. In cells four times as large, relaxed again in r²SCAN at the lower cutoff and with no new search, 55 formation energies moved by 0.13 eV, and 39 levels by 0.12 (root mean squares; both about 9% of that gap). Those of charged added O, of two holes and of two trapped electrons moved by up to 0.5. One lone hole spread further there. At the same structures, 16 r²SCAN levels differed in VASP by 0.04 eV, and 47 formation energies by 0.08 (root mean squares; 3 and 6% of that gap). From each method's conduction edge, 27 two-electron levels of added O, and of N, F or Cl in an O's place, lay on average 0.60 eV higher in r²SCAN than in the RPA with G₀W₀'s edge, and 0.42 higher in HSE06 (20 and 14% of G₀W₀'s gap). DD-PBE0's and HISS's differed from the RPA's by 2 and 4% of it (root mean squares). No energy or level of this defect in an amorphous film was compared with a measurement, so those and their trends with composition are unchecked. We found no sound measured energy of a peroxide of In, Ga or Zn. In crystals, the enthalpies of making Li₂O₂, SrO₂ and BaO₂ from their metals' oxides and O₂ were compared with measured ones, at 298 K and with r²SCAN's harmonic modes. HSE06's were too high by 0.29 eV for each added O (a root mean square; 49% of their size), which misses our bar of 0.2 eV, DD-PBE0's by 49%, HISS's by 41% and r²SCAN's by 27%. HSE06's changes between metals were off by 17% of the measured changes, within our bar of 50%. In crystalline β-Ga₂O₃ a spin resonance is put down to a hole that traps itself on one O, though that is disputed. r²SCAN's search found none there, which is a miss. HSE06's direct relaxation was added after that, and so doesn't count, but traps one, with its level 0.14 eV (3% of the gap) over the valence edge. HSE06's gap of amorphous InGaZnO₄ is 21% under measured ones, and DD-PBE0's and HISS's are 8 to 9% over."], "members": [{"member": "cell 1, site 152", "HSE06, relaxed": -1.36}, {"member": "cell 3, site 91", "note": "Its charges' forms lie 2.5 Å apart.", "r²SCAN": -1.23, "HSE06": -1.14, "DD-PBE0": -1.51, "HISS": -1.54, "HSE06, relaxed": -1.19}, {"member": "cell 4, site 91", "r²SCAN": -1.14, "HSE06": -1.11, "DD-PBE0": -1.47, "HISS": -1.5, "HSE06, relaxed": -1.17}, {"member": "cell 5, site 101", "note": "Its charges' forms lie 4.1 Å apart.", "HSE06, relaxed": -1.47}, {"member": "cell 6, site 92", "note": "Its charges' forms lie 2.1 Å apart.", "r²SCAN": -1.08, "HSE06": -1.1, "DD-PBE0": -1.49, "HISS": -1.7, "HSE06, relaxed": -1.16}, {"member": "cell 7, site 170", "r²SCAN": -1.45, "HSE06": -1.36, "DD-PBE0": -1.73, "HISS": -1.86, "HSE06, relaxed": -1.39}, {"member": "cell 8, site 83", "r²SCAN": -1.25, "HSE06": -1.19, "DD-PBE0": -1.56, "HISS": -1.57, "HSE06, relaxed": -1.24}], "agreement": {"margin": 0.05, "all methods": {"on_each_member's_sign": {"agree": 5, "disagree": 0}, "on_each_pair's_order": {"agree": 5, "disagree": 3, "too_close_to_tell": 2}}, "r²SCAN against HSE06, relaxed": {"on_each_member's_sign": {"agree": 5, "disagree": 0}, "on_each_pair's_order": {"agree": 6, "disagree": 0, "too_close_to_tell": 4}, "mean_difference": 0.0, "mean_absolute_difference_as_percent_of_the_mean_size": 3.6, "mean_absolute_difference_in_changes_between_members_as_percent_of_their_mean_size": 66.0}, "HSE06 against HSE06, relaxed": {"on_each_member's_sign": {"agree": 5, "disagree": 0}, "on_each_pair's_order": {"agree": 6, "disagree": 0, "too_close_to_tell": 4}, "mean_difference": 0.05, "mean_absolute_difference_as_percent_of_the_mean_size": 4.1, "mean_absolute_difference_in_changes_between_members_as_percent_of_their_mean_size": 13.2}, "DD-PBE0 against HSE06, relaxed": {"on_each_member's_sign": {"agree": 5, "disagree": 0}, "on_each_pair's_order": {"agree": 6, "disagree": 0, "too_close_to_tell": 4}, "mean_difference": -0.322, "mean_absolute_difference_as_percent_of_the_mean_size": 26.2, "mean_absolute_difference_in_changes_between_members_as_percent_of_their_mean_size": 17.0}, "HISS against HSE06, relaxed": {"on_each_member's_sign": {"agree": 5, "disagree": 0}, "on_each_pair's_order": {"agree": 5, "disagree": 1, "too_close_to_tell": 4}, "mean_difference": -0.404, "mean_absolute_difference_as_percent_of_the_mean_size": 32.8, "mean_absolute_difference_in_changes_between_members_as_percent_of_their_mean_size": 105.7}}}, {"quantity": "the level (+1/0) from the conduction edge, in eV", "methods_and_checks": ["Plane-wave PAW DFT in our DFT code, in periodic amorphous cells of about 72 metal atoms that a learned potential quenched and r²SCAN relaxed. r²SCAN found the structures, and the hybrids are single points there. DD-PBE0 has 1/ε∞ of exact exchange, and HISS is a double range-separated hybrid. Each site is an O that was chosen for having the largest share of its cell's highest filled level in r²SCAN. \"HSE06, relaxed\" is no single point, but has each structure converged again in HSE06. At each charge DFT relaxed starting structures about the site. Where a first round of those gave a form of the wanted sort, with an even number of electrons, a learned potential proposed more. The lowest form of that sort was taken, which needn't be the lowest in the cell. Where hops were searched, it then settled, step by step, into any lower minimum that it reaches with its charge kept, either over less than 0.2 eV or, if that minimum is no hop away, by a way no higher than its lowest hop. The film wasn't annealed about it. No atom comes or goes, and charge 0 is the perfect film. At +2 two O are bonded, as a peroxide. The first starts lay within about 3.5 Å of the chosen O, and were followed wherever they relaxed to. At +1 one hole is trapped, within 4.2 Å of the chosen O, and may lie on other atoms. A single hole counts as trapped if two atoms have at least 0.45 of its spin in r²SCAN, by Hirshfeld's moments. r²SCAN tends to spread a hole, and to distort the film too little about it. It may find none where a hybrid would, and the hybrids' single points may bind one too weakly. That, or a missed form, would make the correlation energy U too low. So a hole was also relaxed in HSE06 directly, with the metals pushed back from one O near the defect, and the spin set there. It began from r²SCAN's lowest minimum, or from the form with no hole, and r²SCAN's starts may include its result. In \"HSE06, relaxed\", levels and comparisons between sites take the lower of the two forms, unless that hole went over 4.2 Å away. Where it's over 0.1 eV the lower, those comparisons leave out the other methods' values that involve this charge, as a film's means always do. They leave out those values in every method where HSE06's hole didn't stay at the defect, and r²SCAN's lies over 0.2 eV above one that spread or went elsewhere. A formation energy has the Fermi level at the same method's conduction edge and has Kumagai and Oba's correction for a charge's images. A level (q/q′) is the Fermi level at which those charges' lowest forms tie. Unless they say otherwise, levels are counted from the same method's conduction edge in the perfect cell, with its atoms at rest, so a positive one is in the band. The valence edge is that cell's highest filled level, and a level under it means that the holes would rather be in the band. Two charges' forms may lie at different places, and what is calculated from both then includes the energy of that move. A site that has no such form, as one that traps nothing, has no value. At 30 sites of ten such defects in three compositions, r²SCAN's search was repeated with up to twice the starts and other random shakes. Of their 55 forms, 51 kept their energy within 0.05 eV. The other four differed by 0.3 to 0.5 eV (20 to 35% of r²SCAN's mean gap), two each way, so a search can miss a lower form. In cells four times as large, relaxed again in r²SCAN at the lower cutoff and with no new search, 55 formation energies moved by 0.13 eV, and 39 levels by 0.12 (root mean squares; both about 9% of that gap). Those of charged added O, of two holes and of two trapped electrons moved by up to 0.5. One lone hole spread further there. At the same structures, 16 r²SCAN levels differed in VASP by 0.04 eV, and 47 formation energies by 0.08 (root mean squares; 3 and 6% of that gap). From each method's conduction edge, 27 two-electron levels of added O, and of N, F or Cl in an O's place, lay on average 0.60 eV higher in r²SCAN than in the RPA with G₀W₀'s edge, and 0.42 higher in HSE06 (20 and 14% of G₀W₀'s gap). DD-PBE0's and HISS's differed from the RPA's by 2 and 4% of it (root mean squares). No energy or level of this defect in an amorphous film was compared with a measurement, so those and their trends with composition are unchecked. We found no sound measured energy of a peroxide of In, Ga or Zn. In crystals, the enthalpies of making Li₂O₂, SrO₂ and BaO₂ from their metals' oxides and O₂ were compared with measured ones, at 298 K and with r²SCAN's harmonic modes. HSE06's were too high by 0.29 eV for each added O (a root mean square; 49% of their size), which misses our bar of 0.2 eV, DD-PBE0's by 49%, HISS's by 41% and r²SCAN's by 27%. HSE06's changes between metals were off by 17% of the measured changes, within our bar of 50%. In crystalline β-Ga₂O₃ a spin resonance is put down to a hole that traps itself on one O, though that is disputed. r²SCAN's search found none there, which is a miss. HSE06's direct relaxation was added after that, and so doesn't count, but traps one, with its level 0.14 eV (3% of the gap) over the valence edge. HSE06's gap of amorphous InGaZnO₄ is 21% under measured ones, and DD-PBE0's and HISS's are 8 to 9% over."], "members": [{"member": "cell 1, site 152", "HSE06, relaxed": -2.17}, {"member": "cell 2, site 103", "HSE06, relaxed": -1.91}, {"member": "cell 3, site 91", "r²SCAN": -1.32, "HSE06": -1.65, "DD-PBE0": -2.02, "HISS": -2.08, "HSE06, relaxed": -1.66}, {"member": "cell 4, site 91", "r²SCAN": -1.24, "HSE06": -1.63, "DD-PBE0": -2.02, "HISS": -2.2, "HSE06, relaxed": -1.68}, {"member": "cell 5, site 101", "HSE06, relaxed": -2.11}, {"member": "cell 6, site 92", "r²SCAN": -1.31, "HSE06": -1.68, "DD-PBE0": -2.05, "HISS": -2.11, "HSE06, relaxed": -1.71}, {"member": "cell 7, site 170", "r²SCAN": -1.27, "HSE06": -1.67, "DD-PBE0": -2.05, "HISS": -2.12, "HSE06, relaxed": -1.68}, {"member": "cell 8, site 83", "r²SCAN": -1.68, "HSE06": -2.12, "DD-PBE0": -2.51, "HISS": -2.71, "HSE06, relaxed": -2.14}], "agreement": {"margin": 0.05, "all methods": {"on_each_member's_sign": {"agree": 5, "disagree": 0}, "on_each_pair's_order": {"agree": 4, "disagree": 2, "too_close_to_tell": 4}}, "r²SCAN against HSE06, relaxed": {"on_each_member's_sign": {"agree": 5, "disagree": 0}, "on_each_pair's_order": {"agree": 4, "disagree": 0, "too_close_to_tell": 6}, "mean_difference": 0.41, "mean_absolute_difference_as_percent_of_the_mean_size": 23.1, "mean_absolute_difference_in_changes_between_members_as_percent_of_their_mean_size": 28.3}, "HSE06 against HSE06, relaxed": {"on_each_member's_sign": {"agree": 5, "disagree": 0}, "on_each_pair's_order": {"agree": 4, "disagree": 0, "too_close_to_tell": 6}, "mean_difference": 0.024, "mean_absolute_difference_as_percent_of_the_mean_size": 1.4, "mean_absolute_difference_in_changes_between_members_as_percent_of_their_mean_size": 10.1}, "DD-PBE0 against HSE06, relaxed": {"on_each_member's_sign": {"agree": 5, "disagree": 0}, "on_each_pair's_order": {"agree": 4, "disagree": 0, "too_close_to_tell": 6}, "mean_difference": -0.356, "mean_absolute_difference_as_percent_of_the_mean_size": 20.1, "mean_absolute_difference_in_changes_between_members_as_percent_of_their_mean_size": 9.1}, "HISS against HSE06, relaxed": {"on_each_member's_sign": {"agree": 5, "disagree": 0}, "on_each_pair's_order": {"agree": 4, "disagree": 0, "too_close_to_tell": 6}, "mean_difference": -0.47, "mean_absolute_difference_as_percent_of_the_mean_size": 26.5, "mean_absolute_difference_in_changes_between_members_as_percent_of_their_mean_size": 44.4}}}, {"quantity": "the level (+2/0) over the valence edge, in eV", "methods_and_checks": ["Plane-wave PAW DFT in our DFT code, in periodic amorphous cells of about 72 metal atoms that a learned potential quenched and r²SCAN relaxed. r²SCAN found the structures, and the hybrids are single points there. DD-PBE0 has 1/ε∞ of exact exchange, and HISS is a double range-separated hybrid. Each site is an O that was chosen for having the largest share of its cell's highest filled level in r²SCAN. \"HSE06, relaxed\" is no single point, but has each structure converged again in HSE06. At each charge DFT relaxed starting structures about the site. Where a first round of those gave a form of the wanted sort, with an even number of electrons, a learned potential proposed more. The lowest form of that sort was taken, which needn't be the lowest in the cell. Where hops were searched, it then settled, step by step, into any lower minimum that it reaches with its charge kept, either over less than 0.2 eV or, if that minimum is no hop away, by a way no higher than its lowest hop. The film wasn't annealed about it. No atom comes or goes, and charge 0 is the perfect film. At +2 two O are bonded, as a peroxide. The first starts lay within about 3.5 Å of the chosen O, and were followed wherever they relaxed to. At +1 one hole is trapped, within 4.2 Å of the chosen O, and may lie on other atoms. A single hole counts as trapped if two atoms have at least 0.45 of its spin in r²SCAN, by Hirshfeld's moments. r²SCAN tends to spread a hole, and to distort the film too little about it. It may find none where a hybrid would, and the hybrids' single points may bind one too weakly. That, or a missed form, would make the correlation energy U too low. So a hole was also relaxed in HSE06 directly, with the metals pushed back from one O near the defect, and the spin set there. It began from r²SCAN's lowest minimum, or from the form with no hole, and r²SCAN's starts may include its result. In \"HSE06, relaxed\", levels and comparisons between sites take the lower of the two forms, unless that hole went over 4.2 Å away. Where it's over 0.1 eV the lower, those comparisons leave out the other methods' values that involve this charge, as a film's means always do. They leave out those values in every method where HSE06's hole didn't stay at the defect, and r²SCAN's lies over 0.2 eV above one that spread or went elsewhere. A formation energy has the Fermi level at the same method's conduction edge and has Kumagai and Oba's correction for a charge's images. A level (q/q′) is the Fermi level at which those charges' lowest forms tie. Unless they say otherwise, levels are counted from the same method's conduction edge in the perfect cell, with its atoms at rest, so a positive one is in the band. The valence edge is that cell's highest filled level, and a level under it means that the holes would rather be in the band. Two charges' forms may lie at different places, and what is calculated from both then includes the energy of that move. A site that has no such form, as one that traps nothing, has no value. At 30 sites of ten such defects in three compositions, r²SCAN's search was repeated with up to twice the starts and other random shakes. Of their 55 forms, 51 kept their energy within 0.05 eV. The other four differed by 0.3 to 0.5 eV (20 to 35% of r²SCAN's mean gap), two each way, so a search can miss a lower form. In cells four times as large, relaxed again in r²SCAN at the lower cutoff and with no new search, 55 formation energies moved by 0.13 eV, and 39 levels by 0.12 (root mean squares; both about 9% of that gap). Those of charged added O, of two holes and of two trapped electrons moved by up to 0.5. One lone hole spread further there. At the same structures, 16 r²SCAN levels differed in VASP by 0.04 eV, and 47 formation energies by 0.08 (root mean squares; 3 and 6% of that gap). From each method's conduction edge, 27 two-electron levels of added O, and of N, F or Cl in an O's place, lay on average 0.60 eV higher in r²SCAN than in the RPA with G₀W₀'s edge, and 0.42 higher in HSE06 (20 and 14% of G₀W₀'s gap). DD-PBE0's and HISS's differed from the RPA's by 2 and 4% of it (root mean squares). No energy or level of this defect in an amorphous film was compared with a measurement, so those and their trends with composition are unchecked. We found no sound measured energy of a peroxide of In, Ga or Zn. In crystals, the enthalpies of making Li₂O₂, SrO₂ and BaO₂ from their metals' oxides and O₂ were compared with measured ones, at 298 K and with r²SCAN's harmonic modes. HSE06's were too high by 0.29 eV for each added O (a root mean square; 49% of their size), which misses our bar of 0.2 eV, DD-PBE0's by 49%, HISS's by 41% and r²SCAN's by 27%. HSE06's changes between metals were off by 17% of the measured changes, within our bar of 50%. In crystalline β-Ga₂O₃ a spin resonance is put down to a hole that traps itself on one O, though that is disputed. r²SCAN's search found none there, which is a miss. HSE06's direct relaxation was added after that, and so doesn't count, but traps one, with its level 0.14 eV (3% of the gap) over the valence edge. HSE06's gap of amorphous InGaZnO₄ is 21% under measured ones, and DD-PBE0's and HISS's are 8 to 9% over."], "members": [{"member": "cell 1, site 152", "r²SCAN": -0.21, "HSE06": 0.69, "DD-PBE0": 1.17, "HISS": 1.14, "HSE06, relaxed": 0.73}, {"member": "cell 2, site 103", "r²SCAN": -0.39, "HSE06": 0.5, "DD-PBE0": 0.97, "HISS": 0.84}, {"member": "cell 3, site 91", "r²SCAN": 0.17, "HSE06": 1.11, "DD-PBE0": 1.59, "HISS": 1.63, "HSE06, relaxed": 1.17}, {"member": "cell 4, site 91", "r²SCAN": 0.14, "HSE06": 1.02, "DD-PBE0": 1.5, "HISS": 1.5, "HSE06, relaxed": 1.06}, {"member": "cell 5, site 101", "r²SCAN": -0.18, "HSE06": 0.7, "DD-PBE0": 1.17, "HISS": 1.02, "HSE06, relaxed": 0.73}, {"member": "cell 6, site 92", "r²SCAN": 0.13, "HSE06": 1.02, "DD-PBE0": 1.51, "HISS": 1.47, "HSE06, relaxed": 1.05}, {"member": "cell 7, site 170", "r²SCAN": -0.07, "HSE06": 0.87, "DD-PBE0": 1.35, "HISS": 1.33, "HSE06, relaxed": 0.89}, {"member": "cell 8, site 83", "r²SCAN": -0.05, "HSE06": 0.88, "DD-PBE0": 1.35, "HISS": 1.31, "HSE06, relaxed": 0.91}], "agreement": {"margin": 0.05, "all methods": {"on_each_member's_sign": {"agree": 3, "disagree": 4, "too_close_to_tell": 1}, "on_each_pair's_order": {"agree": 23, "disagree": 0, "too_close_to_tell": 5}}, "HSE06 against r²SCAN": {"on_each_member's_sign": {"agree": 3, "disagree": 4, "too_close_to_tell": 1}, "on_each_pair's_order": {"agree": 23, "disagree": 0, "too_close_to_tell": 5}, "mean_difference": 0.906, "mean_absolute_difference_as_percent_of_the_mean_size": 541.0, "mean_absolute_difference_in_changes_between_members_as_percent_of_their_mean_size": 12.8}, "DD-PBE0 against r²SCAN": {"on_each_member's_sign": {"agree": 3, "disagree": 4, "too_close_to_tell": 1}, "on_each_pair's_order": {"agree": 23, "disagree": 0, "too_close_to_tell": 5}, "mean_difference": 1.38, "mean_absolute_difference_as_percent_of_the_mean_size": 826.1, "mean_absolute_difference_in_changes_between_members_as_percent_of_their_mean_size": 13.7}, "HISS against r²SCAN": {"on_each_member's_sign": {"agree": 3, "disagree": 4, "too_close_to_tell": 1}, "on_each_pair's_order": {"agree": 23, "disagree": 0, "too_close_to_tell": 5}, "mean_difference": 1.34, "mean_absolute_difference_as_percent_of_the_mean_size": 798.5, "mean_absolute_difference_in_changes_between_members_as_percent_of_their_mean_size": 41.4}, "HSE06, relaxed against r²SCAN": {"on_each_member's_sign": {"agree": 3, "disagree": 3, "too_close_to_tell": 1}, "on_each_pair's_order": {"agree": 16, "disagree": 0, "too_close_to_tell": 5}, "mean_difference": 0.944, "mean_absolute_difference_as_percent_of_the_mean_size": 695.8, "mean_absolute_difference_in_changes_between_members_as_percent_of_their_mean_size": 19.7}}}, {"quantity": "the level (+2/+1) over the valence edge, in eV", "methods_and_checks": ["Plane-wave PAW DFT in our DFT code, in periodic amorphous cells of about 72 metal atoms that a learned potential quenched and r²SCAN relaxed. r²SCAN found the structures, and the hybrids are single points there. DD-PBE0 has 1/ε∞ of exact exchange, and HISS is a double range-separated hybrid. Each site is an O that was chosen for having the largest share of its cell's highest filled level in r²SCAN. \"HSE06, relaxed\" is no single point, but has each structure converged again in HSE06. At each charge DFT relaxed starting structures about the site. Where a first round of those gave a form of the wanted sort, with an even number of electrons, a learned potential proposed more. The lowest form of that sort was taken, which needn't be the lowest in the cell. Where hops were searched, it then settled, step by step, into any lower minimum that it reaches with its charge kept, either over less than 0.2 eV or, if that minimum is no hop away, by a way no higher than its lowest hop. The film wasn't annealed about it. No atom comes or goes, and charge 0 is the perfect film. At +2 two O are bonded, as a peroxide. The first starts lay within about 3.5 Å of the chosen O, and were followed wherever they relaxed to. At +1 one hole is trapped, within 4.2 Å of the chosen O, and may lie on other atoms. A single hole counts as trapped if two atoms have at least 0.45 of its spin in r²SCAN, by Hirshfeld's moments. r²SCAN tends to spread a hole, and to distort the film too little about it. It may find none where a hybrid would, and the hybrids' single points may bind one too weakly. That, or a missed form, would make the correlation energy U too low. So a hole was also relaxed in HSE06 directly, with the metals pushed back from one O near the defect, and the spin set there. It began from r²SCAN's lowest minimum, or from the form with no hole, and r²SCAN's starts may include its result. In \"HSE06, relaxed\", levels and comparisons between sites take the lower of the two forms, unless that hole went over 4.2 Å away. Where it's over 0.1 eV the lower, those comparisons leave out the other methods' values that involve this charge, as a film's means always do. They leave out those values in every method where HSE06's hole didn't stay at the defect, and r²SCAN's lies over 0.2 eV above one that spread or went elsewhere. A formation energy has the Fermi level at the same method's conduction edge and has Kumagai and Oba's correction for a charge's images. A level (q/q′) is the Fermi level at which those charges' lowest forms tie. Unless they say otherwise, levels are counted from the same method's conduction edge in the perfect cell, with its atoms at rest, so a positive one is in the band. The valence edge is that cell's highest filled level, and a level under it means that the holes would rather be in the band. Two charges' forms may lie at different places, and what is calculated from both then includes the energy of that move. A site that has no such form, as one that traps nothing, has no value. At 30 sites of ten such defects in three compositions, r²SCAN's search was repeated with up to twice the starts and other random shakes. Of their 55 forms, 51 kept their energy within 0.05 eV. The other four differed by 0.3 to 0.5 eV (20 to 35% of r²SCAN's mean gap), two each way, so a search can miss a lower form. In cells four times as large, relaxed again in r²SCAN at the lower cutoff and with no new search, 55 formation energies moved by 0.13 eV, and 39 levels by 0.12 (root mean squares; both about 9% of that gap). Those of charged added O, of two holes and of two trapped electrons moved by up to 0.5. One lone hole spread further there. At the same structures, 16 r²SCAN levels differed in VASP by 0.04 eV, and 47 formation energies by 0.08 (root mean squares; 3 and 6% of that gap). From each method's conduction edge, 27 two-electron levels of added O, and of N, F or Cl in an O's place, lay on average 0.60 eV higher in r²SCAN than in the RPA with G₀W₀'s edge, and 0.42 higher in HSE06 (20 and 14% of G₀W₀'s gap). DD-PBE0's and HISS's differed from the RPA's by 2 and 4% of it (root mean squares). No energy or level of this defect in an amorphous film was compared with a measurement, so those and their trends with composition are unchecked. We found no sound measured energy of a peroxide of In, Ga or Zn. In crystals, the enthalpies of making Li₂O₂, SrO₂ and BaO₂ from their metals' oxides and O₂ were compared with measured ones, at 298 K and with r²SCAN's harmonic modes. HSE06's were too high by 0.29 eV for each added O (a root mean square; 49% of their size), which misses our bar of 0.2 eV, DD-PBE0's by 49%, HISS's by 41% and r²SCAN's by 27%. HSE06's changes between metals were off by 17% of the measured changes, within our bar of 50%. In crystalline β-Ga₂O₃ a spin resonance is put down to a hole that traps itself on one O, though that is disputed. r²SCAN's search found none there, which is a miss. HSE06's direct relaxation was added after that, and so doesn't count, but traps one, with its level 0.14 eV (3% of the gap) over the valence edge. HSE06's gap of amorphous InGaZnO₄ is 21% under measured ones, and DD-PBE0's and HISS's are 8 to 9% over."], "members": [{"member": "cell 1, site 152", "HSE06, relaxed": 1.14}, {"member": "cell 3, site 91", "note": "Its charges' forms lie 2.5 Å apart.", "r²SCAN": 0.22, "HSE06": 1.36, "DD-PBE0": 1.85, "HISS": 1.89, "HSE06, relaxed": 1.4}, {"member": "cell 4, site 91", "r²SCAN": 0.19, "HSE06": 1.28, "DD-PBE0": 1.77, "HISS": 1.85, "HSE06, relaxed": 1.32}, {"member": "cell 5, site 101", "note": "Its charges' forms lie 4.1 Å apart.", "HSE06, relaxed": 1.05}, {"member": "cell 6, site 92", "note": "Its charges' forms lie 2.1 Å apart.", "r²SCAN": 0.24, "HSE06": 1.31, "DD-PBE0": 1.78, "HISS": 1.68, "HSE06, relaxed": 1.32}, {"member": "cell 7, site 170", "r²SCAN": -0.16, "HSE06": 1.03, "DD-PBE0": 1.51, "HISS": 1.46, "HSE06, relaxed": 1.04}, {"member": "cell 8, site 83", "r²SCAN": 0.17, "HSE06": 1.34, "DD-PBE0": 1.83, "HISS": 1.88, "HSE06, relaxed": 1.36}], "agreement": {"margin": 0.05, "all methods": {"on_each_member's_sign": {"agree": 4, "disagree": 1}, "on_each_pair's_order": {"agree": 4, "disagree": 1, "too_close_to_tell": 5}}, "r²SCAN against HSE06, relaxed": {"on_each_member's_sign": {"agree": 4, "disagree": 1}, "on_each_pair's_order": {"agree": 4, "disagree": 0, "too_close_to_tell": 6}, "mean_difference": -1.16, "mean_absolute_difference_as_percent_of_the_mean_size": 89.8, "mean_absolute_difference_in_changes_between_members_as_percent_of_their_mean_size": 39.5}, "HSE06 against HSE06, relaxed": {"on_each_member's_sign": {"agree": 5, "disagree": 0}, "on_each_pair's_order": {"agree": 5, "disagree": 0, "too_close_to_tell": 5}, "mean_difference": -0.024, "mean_absolute_difference_as_percent_of_the_mean_size": 1.9, "mean_absolute_difference_in_changes_between_members_as_percent_of_their_mean_size": 11.8}, "DD-PBE0 against HSE06, relaxed": {"on_each_member's_sign": {"agree": 5, "disagree": 0}, "on_each_pair's_order": {"agree": 6, "disagree": 0, "too_close_to_tell": 4}, "mean_difference": 0.46, "mean_absolute_difference_as_percent_of_the_mean_size": 35.7, "mean_absolute_difference_in_changes_between_members_as_percent_of_their_mean_size": 7.9}, "HISS against HSE06, relaxed": {"on_each_member's_sign": {"agree": 5, "disagree": 0}, "on_each_pair's_order": {"agree": 5, "disagree": 0, "too_close_to_tell": 5}, "mean_difference": 0.464, "mean_absolute_difference_as_percent_of_the_mean_size": 36.0, "mean_absolute_difference_in_changes_between_members_as_percent_of_their_mean_size": 57.9}}}, {"quantity": "the level (+1/0) over the valence edge, in eV", "methods_and_checks": ["Plane-wave PAW DFT in our DFT code, in periodic amorphous cells of about 72 metal atoms that a learned potential quenched and r²SCAN relaxed. r²SCAN found the structures, and the hybrids are single points there. DD-PBE0 has 1/ε∞ of exact exchange, and HISS is a double range-separated hybrid. Each site is an O that was chosen for having the largest share of its cell's highest filled level in r²SCAN. \"HSE06, relaxed\" is no single point, but has each structure converged again in HSE06. At each charge DFT relaxed starting structures about the site. Where a first round of those gave a form of the wanted sort, with an even number of electrons, a learned potential proposed more. The lowest form of that sort was taken, which needn't be the lowest in the cell. Where hops were searched, it then settled, step by step, into any lower minimum that it reaches with its charge kept, either over less than 0.2 eV or, if that minimum is no hop away, by a way no higher than its lowest hop. The film wasn't annealed about it. No atom comes or goes, and charge 0 is the perfect film. At +2 two O are bonded, as a peroxide. The first starts lay within about 3.5 Å of the chosen O, and were followed wherever they relaxed to. At +1 one hole is trapped, within 4.2 Å of the chosen O, and may lie on other atoms. A single hole counts as trapped if two atoms have at least 0.45 of its spin in r²SCAN, by Hirshfeld's moments. r²SCAN tends to spread a hole, and to distort the film too little about it. It may find none where a hybrid would, and the hybrids' single points may bind one too weakly. That, or a missed form, would make the correlation energy U too low. So a hole was also relaxed in HSE06 directly, with the metals pushed back from one O near the defect, and the spin set there. It began from r²SCAN's lowest minimum, or from the form with no hole, and r²SCAN's starts may include its result. In \"HSE06, relaxed\", levels and comparisons between sites take the lower of the two forms, unless that hole went over 4.2 Å away. Where it's over 0.1 eV the lower, those comparisons leave out the other methods' values that involve this charge, as a film's means always do. They leave out those values in every method where HSE06's hole didn't stay at the defect, and r²SCAN's lies over 0.2 eV above one that spread or went elsewhere. A formation energy has the Fermi level at the same method's conduction edge and has Kumagai and Oba's correction for a charge's images. A level (q/q′) is the Fermi level at which those charges' lowest forms tie. Unless they say otherwise, levels are counted from the same method's conduction edge in the perfect cell, with its atoms at rest, so a positive one is in the band. The valence edge is that cell's highest filled level, and a level under it means that the holes would rather be in the band. Two charges' forms may lie at different places, and what is calculated from both then includes the energy of that move. A site that has no such form, as one that traps nothing, has no value. At 30 sites of ten such defects in three compositions, r²SCAN's search was repeated with up to twice the starts and other random shakes. Of their 55 forms, 51 kept their energy within 0.05 eV. The other four differed by 0.3 to 0.5 eV (20 to 35% of r²SCAN's mean gap), two each way, so a search can miss a lower form. In cells four times as large, relaxed again in r²SCAN at the lower cutoff and with no new search, 55 formation energies moved by 0.13 eV, and 39 levels by 0.12 (root mean squares; both about 9% of that gap). Those of charged added O, of two holes and of two trapped electrons moved by up to 0.5. One lone hole spread further there. At the same structures, 16 r²SCAN levels differed in VASP by 0.04 eV, and 47 formation energies by 0.08 (root mean squares; 3 and 6% of that gap). From each method's conduction edge, 27 two-electron levels of added O, and of N, F or Cl in an O's place, lay on average 0.60 eV higher in r²SCAN than in the RPA with G₀W₀'s edge, and 0.42 higher in HSE06 (20 and 14% of G₀W₀'s gap). DD-PBE0's and HISS's differed from the RPA's by 2 and 4% of it (root mean squares). No energy or level of this defect in an amorphous film was compared with a measurement, so those and their trends with composition are unchecked. We found no sound measured energy of a peroxide of In, Ga or Zn. In crystals, the enthalpies of making Li₂O₂, SrO₂ and BaO₂ from their metals' oxides and O₂ were compared with measured ones, at 298 K and with r²SCAN's harmonic modes. HSE06's were too high by 0.29 eV for each added O (a root mean square; 49% of their size), which misses our bar of 0.2 eV, DD-PBE0's by 49%, HISS's by 41% and r²SCAN's by 27%. HSE06's changes between metals were off by 17% of the measured changes, within our bar of 50%. In crystalline β-Ga₂O₃ a spin resonance is put down to a hole that traps itself on one O, though that is disputed. r²SCAN's search found none there, which is a miss. HSE06's direct relaxation was added after that, and so doesn't count, but traps one, with its level 0.14 eV (3% of the gap) over the valence edge. HSE06's gap of amorphous InGaZnO₄ is 21% under measured ones, and DD-PBE0's and HISS's are 8 to 9% over."], "members": [{"member": "cell 1, site 152", "HSE06, relaxed": 0.33}, {"member": "cell 2, site 103", "HSE06, relaxed": 0.38}, {"member": "cell 3, site 91", "r²SCAN": 0.13, "HSE06": 0.85, "DD-PBE0": 1.34, "HISS": 1.36, "HSE06, relaxed": 0.94}, {"member": "cell 4, site 91", "r²SCAN": 0.09, "HSE06": 0.75, "DD-PBE0": 1.22, "HISS": 1.15, "HSE06, relaxed": 0.81}, {"member": "cell 5, site 101", "HSE06, relaxed": 0.41}, {"member": "cell 6, site 92", "r²SCAN": 0.01, "HSE06": 0.74, "DD-PBE0": 1.23, "HISS": 1.27, "HSE06, relaxed": 0.78}, {"member": "cell 7, site 170", "r²SCAN": 0.02, "HSE06": 0.72, "DD-PBE0": 1.2, "HISS": 1.2, "HSE06, relaxed": 0.75}, {"member": "cell 8, site 83", "r²SCAN": -0.27, "HSE06": 0.42, "DD-PBE0": 0.88, "HISS": 0.74, "HSE06, relaxed": 0.47}], "agreement": {"margin": 0.05, "all methods": {"on_each_member's_sign": {"agree": 2, "disagree": 1, "too_close_to_tell": 2}, "on_each_pair's_order": {"agree": 6, "disagree": 1, "too_close_to_tell": 3}}, "r²SCAN against HSE06, relaxed": {"on_each_member's_sign": {"agree": 2, "disagree": 1, "too_close_to_tell": 2}, "on_each_pair's_order": {"agree": 7, "disagree": 0, "too_close_to_tell": 3}, "mean_difference": -0.754, "mean_absolute_difference_as_percent_of_the_mean_size": 100.5, "mean_absolute_difference_in_changes_between_members_as_percent_of_their_mean_size": 22.0}, "HSE06 against HSE06, relaxed": {"on_each_member's_sign": {"agree": 5, "disagree": 0}, "on_each_pair's_order": {"agree": 7, "disagree": 0, "too_close_to_tell": 3}, "mean_difference": -0.054, "mean_absolute_difference_as_percent_of_the_mean_size": 7.2, "mean_absolute_difference_in_changes_between_members_as_percent_of_their_mean_size": 14.0}, "DD-PBE0 against HSE06, relaxed": {"on_each_member's_sign": {"agree": 5, "disagree": 0}, "on_each_pair's_order": {"agree": 7, "disagree": 0, "too_close_to_tell": 3}, "mean_difference": 0.424, "mean_absolute_difference_as_percent_of_the_mean_size": 56.5, "mean_absolute_difference_in_changes_between_members_as_percent_of_their_mean_size": 14.0}, "HISS against HSE06, relaxed": {"on_each_member's_sign": {"agree": 5, "disagree": 0}, "on_each_pair's_order": {"agree": 7, "disagree": 0, "too_close_to_tell": 3}, "mean_difference": 0.394, "mean_absolute_difference_as_percent_of_the_mean_size": 52.5, "mean_absolute_difference_in_changes_between_members_as_percent_of_their_mean_size": 55.0}}}, {"quantity": "the correlation energy U, which is the second electron's level less the first's, in eV", "methods_and_checks": ["Plane-wave PAW DFT in our DFT code, in periodic amorphous cells of about 72 metal atoms that a learned potential quenched and r²SCAN relaxed. r²SCAN found the structures, and the hybrids are single points there. DD-PBE0 has 1/ε∞ of exact exchange, and HISS is a double range-separated hybrid. Each site is an O that was chosen for having the largest share of its cell's highest filled level in r²SCAN. \"HSE06, relaxed\" is no single point, but has each structure converged again in HSE06. At each charge DFT relaxed starting structures about the site. Where a first round of those gave a form of the wanted sort, with an even number of electrons, a learned potential proposed more. The lowest form of that sort was taken, which needn't be the lowest in the cell. Where hops were searched, it then settled, step by step, into any lower minimum that it reaches with its charge kept, either over less than 0.2 eV or, if that minimum is no hop away, by a way no higher than its lowest hop. The film wasn't annealed about it. No atom comes or goes, and charge 0 is the perfect film. At +2 two O are bonded, as a peroxide. The first starts lay within about 3.5 Å of the chosen O, and were followed wherever they relaxed to. At +1 one hole is trapped, within 4.2 Å of the chosen O, and may lie on other atoms. A single hole counts as trapped if two atoms have at least 0.45 of its spin in r²SCAN, by Hirshfeld's moments. r²SCAN tends to spread a hole, and to distort the film too little about it. It may find none where a hybrid would, and the hybrids' single points may bind one too weakly. That, or a missed form, would make the correlation energy U too low. So a hole was also relaxed in HSE06 directly, with the metals pushed back from one O near the defect, and the spin set there. It began from r²SCAN's lowest minimum, or from the form with no hole, and r²SCAN's starts may include its result. In \"HSE06, relaxed\", levels and comparisons between sites take the lower of the two forms, unless that hole went over 4.2 Å away. Where it's over 0.1 eV the lower, those comparisons leave out the other methods' values that involve this charge, as a film's means always do. They leave out those values in every method where HSE06's hole didn't stay at the defect, and r²SCAN's lies over 0.2 eV above one that spread or went elsewhere. A formation energy has the Fermi level at the same method's conduction edge and has Kumagai and Oba's correction for a charge's images. A level (q/q′) is the Fermi level at which those charges' lowest forms tie. Unless they say otherwise, levels are counted from the same method's conduction edge in the perfect cell, with its atoms at rest, so a positive one is in the band. The valence edge is that cell's highest filled level, and a level under it means that the holes would rather be in the band. Two charges' forms may lie at different places, and what is calculated from both then includes the energy of that move. A site that has no such form, as one that traps nothing, has no value. At 30 sites of ten such defects in three compositions, r²SCAN's search was repeated with up to twice the starts and other random shakes. Of their 55 forms, 51 kept their energy within 0.05 eV. The other four differed by 0.3 to 0.5 eV (20 to 35% of r²SCAN's mean gap), two each way, so a search can miss a lower form. In cells four times as large, relaxed again in r²SCAN at the lower cutoff and with no new search, 55 formation energies moved by 0.13 eV, and 39 levels by 0.12 (root mean squares; both about 9% of that gap). Those of charged added O, of two holes and of two trapped electrons moved by up to 0.5. One lone hole spread further there. At the same structures, 16 r²SCAN levels differed in VASP by 0.04 eV, and 47 formation energies by 0.08 (root mean squares; 3 and 6% of that gap). From each method's conduction edge, 27 two-electron levels of added O, and of N, F or Cl in an O's place, lay on average 0.60 eV higher in r²SCAN than in the RPA with G₀W₀'s edge, and 0.42 higher in HSE06 (20 and 14% of G₀W₀'s gap). DD-PBE0's and HISS's differed from the RPA's by 2 and 4% of it (root mean squares). No energy or level of this defect in an amorphous film was compared with a measurement, so those and their trends with composition are unchecked. We found no sound measured energy of a peroxide of In, Ga or Zn. In crystals, the enthalpies of making Li₂O₂, SrO₂ and BaO₂ from their metals' oxides and O₂ were compared with measured ones, at 298 K and with r²SCAN's harmonic modes. HSE06's were too high by 0.29 eV for each added O (a root mean square; 49% of their size), which misses our bar of 0.2 eV, DD-PBE0's by 49%, HISS's by 41% and r²SCAN's by 27%. HSE06's changes between metals were off by 17% of the measured changes, within our bar of 50%. In crystalline β-Ga₂O₃ a spin resonance is put down to a hole that traps itself on one O, though that is disputed. r²SCAN's search found none there, which is a miss. HSE06's direct relaxation was added after that, and so doesn't count, but traps one, with its level 0.14 eV (3% of the gap) over the valence edge. HSE06's gap of amorphous InGaZnO₄ is 21% under measured ones, and DD-PBE0's and HISS's are 8 to 9% over."], "members": [{"member": "cell 1, site 152", "HSE06, relaxed": -0.82}, {"member": "cell 3, site 91", "note": "Its charges' forms lie 2.5 Å apart.", "r²SCAN": -0.09, "HSE06": -0.5, "DD-PBE0": -0.51, "HISS": -0.53, "HSE06, relaxed": -0.47}, {"member": "cell 4, site 91", "r²SCAN": -0.1, "HSE06": -0.52, "DD-PBE0": -0.54, "HISS": -0.7, "HSE06, relaxed": -0.51}, {"member": "cell 5, site 101", "note": "Its charges' forms lie 4.1 Å apart.", "HSE06, relaxed": -0.64}, {"member": "cell 6, site 92", "note": "Its charges' forms lie 2.1 Å apart.", "r²SCAN": -0.23, "HSE06": -0.57, "DD-PBE0": -0.56, "HISS": -0.41, "HSE06, relaxed": -0.54}, {"member": "cell 7, site 170", "r²SCAN": 0.18, "HSE06": -0.31, "DD-PBE0": -0.32, "HISS": -0.26, "HSE06, relaxed": -0.29}, {"member": "cell 8, site 83", "r²SCAN": -0.43, "HSE06": -0.92, "DD-PBE0": -0.95, "HISS": -1.14, "HSE06, relaxed": -0.9}], "agreement": {"margin": 0.05, "all methods": {"on_each_member's_sign": {"agree": 4, "disagree": 1}, "on_each_pair's_order": {"agree": 7, "disagree": 2, "too_close_to_tell": 1}}, "r²SCAN against HSE06, relaxed": {"on_each_member's_sign": {"agree": 4, "disagree": 1}, "on_each_pair's_order": {"agree": 8, "disagree": 0, "too_close_to_tell": 2}, "mean_difference": 0.408, "mean_absolute_difference_as_percent_of_the_mean_size": 75.3, "mean_absolute_difference_in_changes_between_members_as_percent_of_their_mean_size": 31.8}, "HSE06 against HSE06, relaxed": {"on_each_member's_sign": {"agree": 5, "disagree": 0}, "on_each_pair's_order": {"agree": 8, "disagree": 0, "too_close_to_tell": 2}, "mean_difference": -0.022, "mean_absolute_difference_as_percent_of_the_mean_size": 4.1, "mean_absolute_difference_in_changes_between_members_as_percent_of_their_mean_size": 3.9}, "DD-PBE0 against HSE06, relaxed": {"on_each_member's_sign": {"agree": 5, "disagree": 0}, "on_each_pair's_order": {"agree": 7, "disagree": 0, "too_close_to_tell": 3}, "mean_difference": -0.034, "mean_absolute_difference_as_percent_of_the_mean_size": 6.3, "mean_absolute_difference_in_changes_between_members_as_percent_of_their_mean_size": 5.4}, "HISS against HSE06, relaxed": {"on_each_member's_sign": {"agree": 5, "disagree": 0}, "on_each_pair's_order": {"agree": 7, "disagree": 1, "too_close_to_tell": 2}, "mean_difference": -0.066, "mean_absolute_difference_as_percent_of_the_mean_size": 24.0, "mean_absolute_difference_in_changes_between_members_as_percent_of_their_mean_size": 74.4}}}, {"quantity": "the formation energy at charge +2, in eV", "methods_and_checks": ["Plane-wave PAW DFT in our DFT code, in periodic amorphous cells of about 72 metal atoms that a learned potential quenched and r²SCAN relaxed. r²SCAN found the structures, and the hybrids are single points there. DD-PBE0 has 1/ε∞ of exact exchange, and HISS is a double range-separated hybrid. Each site is an O that was chosen for having the largest share of its cell's highest filled level in r²SCAN. \"HSE06, relaxed\" is no single point, but has each structure converged again in HSE06. At each charge DFT relaxed starting structures about the site. Where a first round of those gave a form of the wanted sort, with an even number of electrons, a learned potential proposed more. The lowest form of that sort was taken, which needn't be the lowest in the cell. Where hops were searched, it then settled, step by step, into any lower minimum that it reaches with its charge kept, either over less than 0.2 eV or, if that minimum is no hop away, by a way no higher than its lowest hop. The film wasn't annealed about it. No atom comes or goes, and charge 0 is the perfect film. At +2 two O are bonded, as a peroxide. The first starts lay within about 3.5 Å of the chosen O, and were followed wherever they relaxed to. At +1 one hole is trapped, within 4.2 Å of the chosen O, and may lie on other atoms. A single hole counts as trapped if two atoms have at least 0.45 of its spin in r²SCAN, by Hirshfeld's moments. r²SCAN tends to spread a hole, and to distort the film too little about it. It may find none where a hybrid would, and the hybrids' single points may bind one too weakly. That, or a missed form, would make the correlation energy U too low. So a hole was also relaxed in HSE06 directly, with the metals pushed back from one O near the defect, and the spin set there. It began from r²SCAN's lowest minimum, or from the form with no hole, and r²SCAN's starts may include its result. In \"HSE06, relaxed\", levels and comparisons between sites take the lower of the two forms, unless that hole went over 4.2 Å away. Where it's over 0.1 eV the lower, those comparisons leave out the other methods' values that involve this charge, as a film's means always do. They leave out those values in every method where HSE06's hole didn't stay at the defect, and r²SCAN's lies over 0.2 eV above one that spread or went elsewhere. A formation energy has the Fermi level at the same method's conduction edge and has Kumagai and Oba's correction for a charge's images. A level (q/q′) is the Fermi level at which those charges' lowest forms tie. Unless they say otherwise, levels are counted from the same method's conduction edge in the perfect cell, with its atoms at rest, so a positive one is in the band. The valence edge is that cell's highest filled level, and a level under it means that the holes would rather be in the band. Two charges' forms may lie at different places, and what is calculated from both then includes the energy of that move. A site that has no such form, as one that traps nothing, has no value. At 30 sites of ten such defects in three compositions, r²SCAN's search was repeated with up to twice the starts and other random shakes. Of their 55 forms, 51 kept their energy within 0.05 eV. The other four differed by 0.3 to 0.5 eV (20 to 35% of r²SCAN's mean gap), two each way, so a search can miss a lower form. In cells four times as large, relaxed again in r²SCAN at the lower cutoff and with no new search, 55 formation energies moved by 0.13 eV, and 39 levels by 0.12 (root mean squares; both about 9% of that gap). Those of charged added O, of two holes and of two trapped electrons moved by up to 0.5. One lone hole spread further there. At the same structures, 16 r²SCAN levels differed in VASP by 0.04 eV, and 47 formation energies by 0.08 (root mean squares; 3 and 6% of that gap). From each method's conduction edge, 27 two-electron levels of added O, and of N, F or Cl in an O's place, lay on average 0.60 eV higher in r²SCAN than in the RPA with G₀W₀'s edge, and 0.42 higher in HSE06 (20 and 14% of G₀W₀'s gap). DD-PBE0's and HISS's differed from the RPA's by 2 and 4% of it (root mean squares). No energy or level of this defect in an amorphous film was compared with a measurement, so those and their trends with composition are unchecked. We found no sound measured energy of a peroxide of In, Ga or Zn. In crystals, the enthalpies of making Li₂O₂, SrO₂ and BaO₂ from their metals' oxides and O₂ were compared with measured ones, at 298 K and with r²SCAN's harmonic modes. HSE06's were too high by 0.29 eV for each added O (a root mean square; 49% of their size), which misses our bar of 0.2 eV, DD-PBE0's by 49%, HISS's by 41% and r²SCAN's by 27%. HSE06's changes between metals were off by 17% of the measured changes, within our bar of 50%. In crystalline β-Ga₂O₃ a spin resonance is put down to a hole that traps itself on one O, though that is disputed. r²SCAN's search found none there, which is a miss. HSE06's direct relaxation was added after that, and so doesn't count, but traps one, with its level 0.14 eV (3% of the gap) over the valence edge. HSE06's gap of amorphous InGaZnO₄ is 21% under measured ones, and DD-PBE0's and HISS's are 8 to 9% over."], "members": [{"member": "cell 1, site 152", "r²SCAN": 3.06, "HSE06": 3.43, "DD-PBE0": 4.18, "HISS": 4.34, "HSE06, relaxed": 3.53}, {"member": "cell 2, site 103", "r²SCAN": 2.99, "HSE06": 3.37, "DD-PBE0": 4.15, "HISS": 4.45}, {"member": "cell 3, site 91", "r²SCAN": 2.55, "HSE06": 2.79, "DD-PBE0": 3.53, "HISS": 3.62, "HSE06, relaxed": 2.85}, {"member": "cell 4, site 91", "r²SCAN": 2.38, "HSE06": 2.73, "DD-PBE0": 3.49, "HISS": 3.71, "HSE06, relaxed": 2.85}, {"member": "cell 5, site 101", "r²SCAN": 3.09, "HSE06": 3.54, "DD-PBE0": 4.32, "HISS": 4.76, "HSE06, relaxed": 3.58}, {"member": "cell 6, site 92", "r²SCAN": 2.39, "HSE06": 2.78, "DD-PBE0": 3.54, "HISS": 3.81, "HSE06, relaxed": 2.87}, {"member": "cell 7, site 170", "r²SCAN": 2.73, "HSE06": 3.03, "DD-PBE0": 3.78, "HISS": 3.97, "HSE06, relaxed": 3.08}, {"member": "cell 8, site 83", "r²SCAN": 2.93, "HSE06": 3.31, "DD-PBE0": 4.07, "HISS": 4.28, "HSE06, relaxed": 3.38}], "agreement": {"margin": 0.05, "all methods": {"on_each_member's_sign": {"agree": 8, "disagree": 0}, "on_each_pair's_order": {"agree": 23, "disagree": 3, "too_close_to_tell": 2}}, "HSE06 against r²SCAN": {"on_each_member's_sign": {"agree": 8, "disagree": 0}, "on_each_pair's_order": {"agree": 25, "disagree": 0, "too_close_to_tell": 3}, "mean_difference": 0.357, "mean_absolute_difference_as_percent_of_the_mean_size": 12.9, "mean_absolute_difference_in_changes_between_members_as_percent_of_their_mean_size": 20.5}, "DD-PBE0 against r²SCAN": {"on_each_member's_sign": {"agree": 8, "disagree": 0}, "on_each_pair's_order": {"agree": 23, "disagree": 0, "too_close_to_tell": 5}, "mean_difference": 1.12, "mean_absolute_difference_as_percent_of_the_mean_size": 40.4, "mean_absolute_difference_in_changes_between_members_as_percent_of_their_mean_size": 24.8}, "HISS against r²SCAN": {"on_each_member's_sign": {"agree": 8, "disagree": 0}, "on_each_pair's_order": {"agree": 23, "disagree": 3, "too_close_to_tell": 2}, "mean_difference": 1.35, "mean_absolute_difference_as_percent_of_the_mean_size": 48.9, "mean_absolute_difference_in_changes_between_members_as_percent_of_their_mean_size": 58.3}, "HSE06, relaxed against r²SCAN": {"on_each_member's_sign": {"agree": 7, "disagree": 0}, "on_each_pair's_order": {"agree": 17, "disagree": 0, "too_close_to_tell": 4}, "mean_difference": 0.43, "mean_absolute_difference_as_percent_of_the_mean_size": 15.7, "mean_absolute_difference_in_changes_between_members_as_percent_of_their_mean_size": 22.1}}}, {"quantity": "the formation energy at charge +1, in eV", "methods_and_checks": ["Plane-wave PAW DFT in our DFT code, in periodic amorphous cells of about 72 metal atoms that a learned potential quenched and r²SCAN relaxed. r²SCAN found the structures, and the hybrids are single points there. DD-PBE0 has 1/ε∞ of exact exchange, and HISS is a double range-separated hybrid. Each site is an O that was chosen for having the largest share of its cell's highest filled level in r²SCAN. \"HSE06, relaxed\" is no single point, but has each structure converged again in HSE06. At each charge DFT relaxed starting structures about the site. Where a first round of those gave a form of the wanted sort, with an even number of electrons, a learned potential proposed more. The lowest form of that sort was taken, which needn't be the lowest in the cell. Where hops were searched, it then settled, step by step, into any lower minimum that it reaches with its charge kept, either over less than 0.2 eV or, if that minimum is no hop away, by a way no higher than its lowest hop. The film wasn't annealed about it. No atom comes or goes, and charge 0 is the perfect film. At +2 two O are bonded, as a peroxide. The first starts lay within about 3.5 Å of the chosen O, and were followed wherever they relaxed to. At +1 one hole is trapped, within 4.2 Å of the chosen O, and may lie on other atoms. A single hole counts as trapped if two atoms have at least 0.45 of its spin in r²SCAN, by Hirshfeld's moments. r²SCAN tends to spread a hole, and to distort the film too little about it. It may find none where a hybrid would, and the hybrids' single points may bind one too weakly. That, or a missed form, would make the correlation energy U too low. So a hole was also relaxed in HSE06 directly, with the metals pushed back from one O near the defect, and the spin set there. It began from r²SCAN's lowest minimum, or from the form with no hole, and r²SCAN's starts may include its result. In \"HSE06, relaxed\", levels and comparisons between sites take the lower of the two forms, unless that hole went over 4.2 Å away. Where it's over 0.1 eV the lower, those comparisons leave out the other methods' values that involve this charge, as a film's means always do. They leave out those values in every method where HSE06's hole didn't stay at the defect, and r²SCAN's lies over 0.2 eV above one that spread or went elsewhere. A formation energy has the Fermi level at the same method's conduction edge and has Kumagai and Oba's correction for a charge's images. A level (q/q′) is the Fermi level at which those charges' lowest forms tie. Unless they say otherwise, levels are counted from the same method's conduction edge in the perfect cell, with its atoms at rest, so a positive one is in the band. The valence edge is that cell's highest filled level, and a level under it means that the holes would rather be in the band. Two charges' forms may lie at different places, and what is calculated from both then includes the energy of that move. A site that has no such form, as one that traps nothing, has no value. At 30 sites of ten such defects in three compositions, r²SCAN's search was repeated with up to twice the starts and other random shakes. Of their 55 forms, 51 kept their energy within 0.05 eV. The other four differed by 0.3 to 0.5 eV (20 to 35% of r²SCAN's mean gap), two each way, so a search can miss a lower form. In cells four times as large, relaxed again in r²SCAN at the lower cutoff and with no new search, 55 formation energies moved by 0.13 eV, and 39 levels by 0.12 (root mean squares; both about 9% of that gap). Those of charged added O, of two holes and of two trapped electrons moved by up to 0.5. One lone hole spread further there. At the same structures, 16 r²SCAN levels differed in VASP by 0.04 eV, and 47 formation energies by 0.08 (root mean squares; 3 and 6% of that gap). From each method's conduction edge, 27 two-electron levels of added O, and of N, F or Cl in an O's place, lay on average 0.60 eV higher in r²SCAN than in the RPA with G₀W₀'s edge, and 0.42 higher in HSE06 (20 and 14% of G₀W₀'s gap). DD-PBE0's and HISS's differed from the RPA's by 2 and 4% of it (root mean squares). No energy or level of this defect in an amorphous film was compared with a measurement, so those and their trends with composition are unchecked. We found no sound measured energy of a peroxide of In, Ga or Zn. In crystals, the enthalpies of making Li₂O₂, SrO₂ and BaO₂ from their metals' oxides and O₂ were compared with measured ones, at 298 K and with r²SCAN's harmonic modes. HSE06's were too high by 0.29 eV for each added O (a root mean square; 49% of their size), which misses our bar of 0.2 eV, DD-PBE0's by 49%, HISS's by 41% and r²SCAN's by 27%. HSE06's changes between metals were off by 17% of the measured changes, within our bar of 50%. In crystalline β-Ga₂O₃ a spin resonance is put down to a hole that traps itself on one O, though that is disputed. r²SCAN's search found none there, which is a miss. HSE06's direct relaxation was added after that, and so doesn't count, but traps one, with its level 0.14 eV (3% of the gap) over the valence edge. HSE06's gap of amorphous InGaZnO₄ is 21% under measured ones, and DD-PBE0's and HISS's are 8 to 9% over."], "members": [{"member": "cell 1, site 152", "HSE06, relaxed": 2.17}, {"member": "cell 2, site 103", "HSE06, relaxed": 1.91}, {"member": "cell 3, site 91", "r²SCAN": 1.32, "HSE06": 1.65, "DD-PBE0": 2.02, "HISS": 2.08, "HSE06, relaxed": 1.66}, {"member": "cell 4, site 91", "r²SCAN": 1.24, "HSE06": 1.63, "DD-PBE0": 2.02, "HISS": 2.2, "HSE06, relaxed": 1.68}, {"member": "cell 5, site 101", "HSE06, relaxed": 2.11}, {"member": "cell 6, site 92", "r²SCAN": 1.31, "HSE06": 1.68, "DD-PBE0": 2.05, "HISS": 2.11, "HSE06, relaxed": 1.71}, {"member": "cell 7, site 170", "r²SCAN": 1.27, "HSE06": 1.67, "DD-PBE0": 2.05, "HISS": 2.12, "HSE06, relaxed": 1.68}, {"member": "cell 8, site 83", "r²SCAN": 1.68, "HSE06": 2.12, "DD-PBE0": 2.51, "HISS": 2.71, "HSE06, relaxed": 2.14}], "agreement": {"margin": 0.05, "all methods": {"on_each_member's_sign": {"agree": 5, "disagree": 0}, "on_each_pair's_order": {"agree": 4, "disagree": 2, "too_close_to_tell": 4}}, "r²SCAN against HSE06, relaxed": {"on_each_member's_sign": {"agree": 5, "disagree": 0}, "on_each_pair's_order": {"agree": 4, "disagree": 0, "too_close_to_tell": 6}, "mean_difference": -0.41, "mean_absolute_difference_as_percent_of_the_mean_size": 23.1, "mean_absolute_difference_in_changes_between_members_as_percent_of_their_mean_size": 28.3}, "HSE06 against HSE06, relaxed": {"on_each_member's_sign": {"agree": 5, "disagree": 0}, "on_each_pair's_order": {"agree": 4, "disagree": 0, "too_close_to_tell": 6}, "mean_difference": -0.024, "mean_absolute_difference_as_percent_of_the_mean_size": 1.4, "mean_absolute_difference_in_changes_between_members_as_percent_of_their_mean_size": 10.1}, "DD-PBE0 against HSE06, relaxed": {"on_each_member's_sign": {"agree": 5, "disagree": 0}, "on_each_pair's_order": {"agree": 4, "disagree": 0, "too_close_to_tell": 6}, "mean_difference": 0.356, "mean_absolute_difference_as_percent_of_the_mean_size": 20.1, "mean_absolute_difference_in_changes_between_members_as_percent_of_their_mean_size": 9.1}, "HISS against HSE06, relaxed": {"on_each_member's_sign": {"agree": 5, "disagree": 0}, "on_each_pair's_order": {"agree": 4, "disagree": 0, "too_close_to_tell": 6}, "mean_difference": 0.47, "mean_absolute_difference_as_percent_of_the_mean_size": 26.5, "mean_absolute_difference_in_changes_between_members_as_percent_of_their_mean_size": 44.4}}}]}